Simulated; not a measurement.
{"formula": "CaZn2F6", "space_group": "P-31m", "property": "Seebeck coefficient against doping and temperature", "of": {"carriers": "electrons"}, "method": {"name": "Boltzmann equation at a constant relaxation time, on HSE06's bands with spin–orbit coupling, as our own script fitted them to its levels and r²SCAN's", "program": "The DFT code and BoltzTraP2 26.3.1", "known_error": "In our only tests with gaps over 1 eV in r²SCAN, on three oxides and TiCoSb, whose gaps reach 2.2 eV, it fell short of all 14 measured coefficients, typically by a third."}, "notes": ["BoltzTraP2 interpolated the bands from 67 k-points that symmetry leaves distinct, and misses further points near the edges by about 2 meV.", "Each mass is that of one parabolic band with as many electrons and the same conductivity or Seebeck coefficient.", "The values without an axis are for grains of all orientations side by side.", "While one sign of carrier conducts, the coefficient depends on how the relaxation time changes with energy, and not on its length. The second set of values has scattering in proportion to the density of states, which in doped crystals missed measurements by more, nearly always falling short, and sometimes had the wrong sign.", "The highest power factor is sought among the dopings of 10¹⁷ to 10²¹ per cm³ that give the coefficient the carriers' own sign, and leave the Fermi level within 0.5 eV of the gap.", "Doping only moves the Fermi level in the static crystal's bands, which is crude at 10²¹ per cm³. Phonon drag and polarons are left out, and whether the crystal can be so doped or so heated isn't calculated.", "The remaining notes are on the crystal's structure and ground state.", "The gap of a halide in r²SCAN is typically 25 to 35% too narrow, by our tests."], "caution": "Some of these results are doubtful; see the notes after them.", "values": {"net_doping_per_cm3": [1e+18, 1e+19, 1e+20, 1e+21], "seebeck_coefficient_microvolt_per_K": {"300 K": [-414, -222, -73, null], "600 K": [-504, -308, -131, null], "900 K": [-557, -360, -174, null]}, "seebeck_coefficient_with_scattering_by_density_of_states_microvolt_per_K": {"300 K": [-365, -180, -49, null], "600 K": [-456, -262, -96, null], "900 K": [-509, -313, -133, null]}, "seebeck_coefficient_by_axis_microvolt_per_K": {"a": {"300 K": [-414, -222, -73, null], "600 K": [-504, -308, -132, null], "900 K": [-557, -360, -174, null]}, "c": {"300 K": [-413, -222, -73, null], "600 K": [-503, -307, -131, null], "900 K": [-556, -359, -174, null]}}, "conductivity_over_relaxation_time_1e18_per_ohm_m_s": {"300 K": [0.052, 0.52, 5.0, null], "600 K": [0.051, 0.51, 5.0, null], "900 K": [0.05, 0.5, 4.9, null]}, "conductivity_over_relaxation_time_by_axis_1e18_per_ohm_m_s": {"a": {"300 K": [0.054, 0.53, 5.2, null], "600 K": [0.053, 0.53, 5.2, null], "900 K": [0.052, 0.52, 5.1, null]}, "c": {"300 K": [0.048, 0.48, 4.7, null], "600 K": [0.047, 0.47, 4.6, null], "900 K": [0.046, 0.46, 4.6, null]}}, "fermi_level_above_the_conduction_band_bottom_eV": {"300 K": [-0.06, 0.01, 0.14, null], "600 K": [-0.17, -0.05, 0.12, null], "900 K": [-0.31, -0.12, 0.1, null]}, "conductivity_mass_in_electron_masses": {"300 K": [0.54, 0.55, 0.56, null], "600 K": [0.55, 0.55, 0.57, null], "900 K": [0.56, 0.56, 0.57, null]}, "seebeck_mass_in_electron_masses": {"300 K": [0.54, 0.54, 0.54, null], "600 K": [0.54, 0.54, 0.55, null], "900 K": [0.55, 0.55, 0.55, null]}, "highest_power_factor_over_relaxation_time_1e10_W_per_m_K2_s": {"300 K": 3.1, "600 K": 8.6, "900 K": 16}, "doping_at_that_power_factor_per_cm3": {"300 K": 4e+19, "600 K": 1e+20, "900 K": 2e+20}, "seebeck_coefficient_at_that_power_factor_microvolt_per_K": {"300 K": -130, "600 K": -131, "900 K": -132}, "gap_of_these_bands_eV": 7.25}, "structure": {"cell": {"a": 5.25, "c": 4.883}, "sites": [["Ca", "1a", 0, 0, 0], ["Zn", "2d", "1/3", "2/3", 0.5], ["F", "6k", 0.3516, 0, 0.2746]], "relaxed_in": "r²SCAN", "starting_structure": "a calculated one from the Alexandria database"}, "ground_state": {"method": "r²SCAN", "program": "dft", "energy_above_hull_meV_per_atom": 17, "magnetic_order": "none"}, "notes_on_the_results": {"notes": ["The bands are r²SCAN's, corrected by a fit to HSE06's own levels at 44 k-points. Near the edges the fit misses a point that is left out of it by about 2 meV, on average.", "The bands have a gap of 7.25 eV, against a gap of 5.49 eV in r²SCAN with spin–orbit coupling.", "Within 0.3 eV of their bottom, the conduction bands have minima at Γ (one valley).", "A null Seebeck coefficient at one doping is where the Fermi level would lie over 0.5 eV beyond the gap, which wasn't calculated."]}, "run_times": {"this_property": ["r²SCAN+SOC single point with band energies, 2 runs (9 atoms, 96 k-points): 10 s (bands at 55 k-points) and 14 s (bands at 52 k-points) on 16 vCPUs (Intel Xeon).", "r²SCAN+SOC single point with band energies (9 atoms, 96 k-points, bands at 13 k-points): 21 s on 4 vCPUs (Intel Xeon).", "Gaussian-process model of a hybrid's correction to the bands, 3 runs: 1 s each on 4 vCPUs (AMD EPYC), summing to 3 s.", "HSE06+SOC single point with band energies, 2 runs (9 atoms, 4×4×4 k-mesh, light settings): 1.7 min (bands at 18 k-points) and 1.7 min (bands at 13 k-points) on 16 vCPUs (Intel Xeon).", "BoltzTraP2, band interpolation and Boltzmann transport (9 atoms, 7 bands, 67 irreducible k-points): 5 s on 4 vCPUs (AMD EPYC).", "BoltzTraP2, band interpolation and search for valleys (9 atoms, 7 bands, 67 irreducible k-points): 2 s on 4 vCPUs (AMD EPYC).", "Together these used 62 vCPU-minutes."]}}